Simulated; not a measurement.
{"title": "A matched pair for the selective deposition of Ru: RuCp₂, with no inhibitor, on Cu(111) and on SiOCH", "precursor": "RuCp₂ [bis(cyclopentadienyl)ruthenium]", "co-reactant": "H₂ [hydrogen]", "series": ["Selective deposition: each precursor, with no inhibitor, on two surfaces. The first is bare Cu(111), and the second is methylated amorphous SiO₂ (a model of SiOCH), with 2.8 Si–CH₃ and 1.4 OH per nm²"], "method": "Plane-wave PAW DFT, on periodic slabs. Learned potentials quenched any glass and proposed the poses and paths, and r²SCAN+rVV10 refined the lowest, so it gives the structures, bond lengths and charges. The other functionals' energies are single points on those structures, with hybrids only where the slab has a gap. A lower pose or path may exist, and only a few sorts of first reaction were searched.", "known_errors": "Such calculations failed our test of whether they predict a measured selectivity. A kinetic rule, which we fixed beforehand, turned their energies into a call of growth on one surface, on the other, or with no selectivity. It was right for 22 of 50 published cases (44%), where always saying “no selectivity” is right for 25. Of the 25 selective cases it got 6 and had 3 backwards, and it called 9 of the other 25 selective. Where all the functionals agreed it was right for 19 of 38. On 24 further cases it got 11, as does that same guess. This tests the slabs, the energies and that rule together, and says nothing of any one energy's accuracy. The simpler comparisons of rates that are given here weren't tested themselves, and neither they nor the methods' agreement should be read as a forecast of whether or where a film grows. Each surface is one small, ideal patch, which is taken to stay as it is. A rate is that of the most reactive site that was found, however scarce, so a face with few such sites can seem as reactive as one with many. Steps, grain boundaries, dirt, later reactions, the precursor's decomposition in the gas and the growth of nuclei are left out, so a ratio of first steps' rates isn't a film's selectivity. This method's transition states missed our check against measurements: r²SCAN+rVV10 put 18 of 19, mostly of small molecules on silicon and metals, lower against the gas than experiments do, and was off by 0.38 eV on average (76% of their mean size, or 3.7 decades in a rate at 250 °C), and rev-vdW-DF2 by 0.30 eV (59%). A second check judged r²SCAN+rVV10's mean errors by pass marks that we fixed beforehand. Its measurements are mostly of small molecules, and its desorptions mostly of weakly bound ones, near 200 K. The 55 free-energy barriers to desorption from metals were 22% off, mostly too high, which passes, but is no better than guessing one value for all (rev-vdW-DF2 was 30% off, mostly too low, and misses). Without Au and Ag r²SCAN+rVV10's error is 32%, which would miss. The 31 on bare oxides and graphite were 18% off, which passes (rev-vdW-DF2 was 29% off, and misses). The 20 prefactors of desorption were 1.5 decades off, mostly too high, which only just passes, but is no better than guessing one value for all. The 16 free-energy barriers to a first reaction on metals were 26% off, mostly too low, which misses (rev-vdW-DF2 was 26% off, mostly too low, and misses). The 14 free-energy barriers to a layer's decomposition on metals were 51% off, mostly too high, which misses, and is no better than guessing one value for all (rev-vdW-DF2 was 50% off, and misses). The worst was four times too high, in a perfect layer that left its fragments no free site, and 3 more layers gave no value. The 10 chances that a precursor reacts at a collision were 4.2 decades off, too high in 8, which misses, and is no better than guessing one value for all (rev-vdW-DF2 was 4.0 decades off, too high in 8, and misses). About half of those references are our estimates from the dose that saturates a face, whereas the calculation is for its best site. The 12 chances that H₂ or CH₄ reacts at a collision with a metal were 1.6 decades off, too high in 12, which passes (rev-vdW-DF2 was 1.0 decades off, too high in 10, and passes). The 43 full layers' densities were 27% off, which misses. On metals the outcome was right for 42 of 43 molecules that react on heating, and 18 of 27 that leave whole, which misses. Another 5 of its slowest cases hadn't ended. No rate was checked for a precursor of Mo, Ru or Hf, on a native oxide, or for any precursor on a layer. The SiOCH slab may not be in its lowest form. ", "definitions": "Energies are electronic ones, in eV, with no zero-point term. A binding energy, a top and a reaction energy count from the surface and the molecule apart, and are negative where they lie lower. A reaction's top is its highest saddle, or what stands in for one, and its products may lie higher still. Its barrier is that top above the whole molecule's bound state, as it's given. No barrier was searched between that state and the gas or a path's start, so the desorption barrier is taken as the binding's size. A reaction's values are those of the site where its path was followed, and its product may lie lower at another. A table of the fastest reaction's rates takes each method's own fastest at each temperature. A star marks what is bound to the surface, and ·H a molecule or ligand that has taken up a hydrogen.", "rates": {"about": "Rates are by transition-state theory, from each named method's energies on r²SCAN+rVV10's structures, with a value for each temperature. The spread is the range of the methods' logarithms. rev-vdW-DF2 and optB88-vdW are close kin, so their agreement shows little. Gases are ideal, with their translation, rigid rotation, symmetry number and spin. Calculated vibrations are r²SCAN+rVV10's harmonic ones, of the whole molecule and of the surface's light atoms that it engages. A small imaginary one counts as real, and any under 50 cm⁻¹ is raised to that. Estimated vibrations come from a rule of ours, which turns a gas's rigid motions into soft vibrations and is fitted to calculated ones, so their prefactors are only typical ones. On 919 calculated states, most of them outside that fit, it misses the free energy's thermal part by 12% on average (about 13-fold in a rate at 280 °C), and by far more with bulky ligands, so it's shifted to match a like calculated state where there is one. Where H₂ meets a precursor's fragment, the estimate for a top or an added product is instead the median of the like calculated ones, which misses those by 7% on average. Every site is taken to cover 0.2 nm², to match the calculated one, to ignore its neighbours and to trap each molecule that strikes it while it's empty. Desorption follows from that by detailed balance. “At once” marks a constant over kT/h, about 10¹³ s⁻¹, where this theory fails and no spread is given. A reaction's rate is how fast an unreacted site is converted for good, if that were its only reaction. A product can fall back until its by-product leaves, or until a further step uses it up, which is assumed to take a second. Only the time that a site spends unreacted is counted, so a rate can exceed that step's. An H atom that splits off an arriving molecule on a metal is assumed not to return. The rate includes the wait for a molecule, so it can't exceed the collisions, and methods that all reach that limit may still differ on the barrier. Tunnelling, other conformers and a weakly bound molecule's free gliding are left out, so the spread isn't the whole error. These are single steps on an ideal face, and not rates of growth.", "celsius": [150, 250, 350], "pressures_Pa": {"precursor": 10, "co-reactant": 100}}, "surfaces": {"Cu(111)": {"is": "bare Cu(111)", "work_function_eV": {"r²SCAN+rVV10": 4.93}}, "SiOCH": {"is": "methylated amorphous SiO₂ (a model of SiOCH), with 2.8 Si–CH₃ and 1.4 OH per nm²", "note": "This is one patch of 1.5 nm² of one glass, whose sites differ from each other and from other patches'. It has strained small rings, and hollows about 5 Å deep. Its methyls are all on top, where a real low-k film also has them inside, and often pores.", "slab's_band_edges_from_the_vacuum_eV": {"r²SCAN+rVV10": {"highest_filled": -7.73, "lowest_empty": -1.43}, "HSE06-D3(BJ)": {"highest_filled": -8.57, "lowest_empty": -1.24}}}}, "precursor_on_the_clean_surfaces": {"Cu(111)": {"cell": "0.88 nm², 64 atoms before the gas, 4×4 k-points and 510 eV", "whole_molecule": {"shortest_distances_Å": {"its C to the face's Cu": 2.85}, "bader_charge_of_the_bound_molecule_e": 0.02, "binding_energy_eV": {"r²SCAN+rVV10": -0.81, "rev-vdW-DF2": -0.57, "optB88-vdW": -0.68, "spread": "0.24 eV (30%)"}, "vibrations": "calculated", "desorption": {"log10_prefactor_per_second_at_250_C": 15.9, "log10_rate_constant_per_second": {"r²SCAN+rVV10": [7.4, 9.0, 10.1], "rev-vdW-DF2": [10.3, 11.4, 12.1], "optB88-vdW": [8.9, 10.2, 11.1], "spread": [2.9, 2.4, 2.0]}}}, "fastest_reaction_by_r²SCAN+rVV10_at_250_C": {"equation": "RuCp₂ → C₁₀H₉Ru* + H*, by C–H scission", "doubts": ["Some of these results are doubtful; see the notes after them."], "sort": "scission of one of its C–H bonds", "lengths_at_its_top_Å": {"C–H, parting": 1.71}, "bader_charge_of_the_gas's_atoms_at_its_end_e": -0.64, "barrier_eV": {"r²SCAN+rVV10": 1.03, "rev-vdW-DF2": 1.03, "optB88-vdW": 1.08, "spread": "0.05 eV (5%)"}, "top_eV": {"r²SCAN+rVV10": 0.22, "rev-vdW-DF2": 0.47, "optB88-vdW": 0.4, "spread": "0.25 eV (114%)"}, "reaction_energy_eV": {"r²SCAN+rVV10": -0.73, "rev-vdW-DF2": -0.23, "optB88-vdW": -0.27, "spread": "0.50 eV (68%)"}, "vibrations": "calculated", "log10_prefactor_per_second_at_250_C": 12.3, "notes_on_the_results": {"doubts": ["By r²SCAN+rVV10 at 250 °C its H could return within a second, so its rate holds only if that H is carried off.", "Its reaction energy is that of a lower form of the product, to which no way was calculated."]}}, "log10_rate_of_the_fastest_reaction_per_site_per_second": {"r²SCAN+rVV10": [-1.4, -1.1, -0.9], "rev-vdW-DF2": [-4.4, -3.5, -2.8], "optB88-vdW": [-3.6, -2.8, -2.3], "spread": [3.0, 2.4, 1.9]}, "other_reactions": [{"equation": "RuCp₂ → Ru(C₅H₅)* + C₅H₅*", "doubts": ["Some of these results are doubtful; see the notes after them."], "r²SCAN+rVV10": {"top_eV": 1.75, "reaction_energy_eV": -0.65}, "notes_on_the_results": {"doubts": ["Its saddle is very loose, or another motion's."]}}]}}, "co_reactant_on_the_clean_surface": {"Cu(111)": {"cell": "0.88 nm², 64 atoms before the gas, 4×4 k-points and 510 eV", "whole_molecule": {"shortest_distances_Å": {"its H to the face's Cu": 2.99}, "bader_charge_of_the_bound_molecule_e": -0.01, "binding_energy_eV": {"r²SCAN+rVV10": -0.04, "rev-vdW-DF2": -0.04, "optB88-vdW": -0.06, "spread": "0.02 eV"}, "vibrations": "calculated", "desorption": {"log10_prefactor_per_second_at_250_C": 11.4, "log10_rate_constant_per_second": {"r²SCAN+rVV10": [11.9, 11.8, 11.7], "rev-vdW-DF2": [12.0, 11.9, 11.8], "optB88-vdW": [11.8, 11.7, 11.6], "spread": [0.2, 0.2, 0.2]}}}, "fastest_reaction_by_r²SCAN+rVV10_at_250_C": {"equation": "H₂ → H* + H*", "doubts": ["Some of these results are doubtful; see the notes after them."], "sort": "scission of its H–H bond", "lengths_at_its_top_Å": {"H–H, parting": 0.91}, "bader_charge_of_the_gas's_atoms_at_its_end_e": -0.6, "barrier_eV": {"r²SCAN+rVV10": 0.37, "rev-vdW-DF2": 0.57, "optB88-vdW": 0.68, "spread": "0.31 eV (84%)"}, "top_eV": {"r²SCAN+rVV10": 0.33, "rev-vdW-DF2": 0.53, "optB88-vdW": 0.62, "spread": "0.29 eV (88%)"}, "reaction_energy_eV": {"r²SCAN+rVV10": -0.73, "rev-vdW-DF2": -0.38, "optB88-vdW": -0.28, "spread": "0.45 eV (62%)"}, "vibrations": "calculated", "log10_prefactor_per_second_at_250_C": 9.6, "notes_on_the_results": {"doubts": ["By r²SCAN+rVV10 at 250 °C its H could return within a second, so its rate holds only if that H is carried off.", "Its reaction energy is that of a lower form of the product, to which no way was calculated."]}}, "log10_rate_of_the_fastest_reaction_per_site_per_second": {"r²SCAN+rVV10": [0.7, 1.4, 1.8], "rev-vdW-DF2": [-1.7, -0.6, 0.2], "optB88-vdW": [-2.8, -1.5, -0.6], "spread": [3.5, 2.9, 2.4]}}}, "co_reactant_on_what_the_precursor_leaves_at_250_C": {"SiOCH": {"the_fragment": "It's the product of O–H* + RuCp₂ → O–Ru(C₅H₅)* + CpH. The fragment is taken as given. An atom that is called the face's may be the fragment's.", "whole_molecule": {"shortest_distances_Å": {"its H to the face's Ru": 1.73}, "its_most_stretched_bond": "H–H, by 15%", "bader_charge_of_the_bound_molecule_e": -0.02, "binding_energy_eV": {"r²SCAN+rVV10": -0.5, "rev-vdW-DF2": -0.4, "optB88-vdW": -0.35, "HSE06-D3(BJ)": -0.51, "ωB97M-V": -0.46, "spread": "0.16 eV (32%)"}, "vibrations": "calculated", "desorption": {"log10_prefactor_per_second_at_250_C": 15.3, "log10_rate_constant_per_second": {"r²SCAN+rVV10": [10.5, 11.5, 12.1], "rev-vdW-DF2": [11.8, 12.5, 12.9], "optB88-vdW": [12.3, 12.9, "at once"], "HSE06-D3(BJ)": [10.5, 11.4, 12.0], "ωB97M-V": [11.1, 11.9, 12.4], "spread": [1.8, 1.5, null]}}}, "fastest_reaction_by_r²SCAN+rVV10_at_250_C": {"equation": "Ru(C₅H₅)* + H₂ → RuH* + CpH", "doubts": ["Some of these results are doubtful; see the notes after them."], "sort": "transfer of its hydrogen to the fragment's C₅H₅", "lengths_at_its_top_Å": {"H–H, parting": 3.0, "H–C, forming": 1.1, "Ru–H, forming": 1.58}, "barrier_eV": {"r²SCAN+rVV10": 1.45, "rev-vdW-DF2": 1.4, "optB88-vdW": 1.35, "HSE06-D3(BJ)": 1.57, "ωB97M-V": 1.69, "spread": "0.34 eV (23%)"}, "top_eV": {"r²SCAN+rVV10": 0.94, "rev-vdW-DF2": 1.0, "optB88-vdW": 1.0, "HSE06-D3(BJ)": 1.06, "ωB97M-V": 1.24, "spread": "0.30 eV (32%)"}, "reaction_energy_with_the_by_product_in_the_gas_eV": {"r²SCAN+rVV10": 2.9, "rev-vdW-DF2": 3.21, "optB88-vdW": 3.18, "HSE06-D3(BJ)": 2.79, "ωB97M-V": 2.78, "spread": "0.43 eV (15%)"}, "desorption_barrier_of_the_by_product_eV": {"r²SCAN+rVV10": 3.04, "rev-vdW-DF2": 3.29, "optB88-vdW": 3.26, "HSE06-D3(BJ)": 2.86, "ωB97M-V": 2.65, "spread": "0.64 eV (21%)"}, "vibrations": "calculated and estimated", "log10_prefactor_per_second_at_250_C": 12.9, "notes_on_the_results": {"doubts": ["By r²SCAN+rVV10 at 250 °C its product mostly falls back, so its rate rests on the assumed further step, and would be higher if that is quicker.", "Another proposed path, which might be lower, came to nothing in DFT.", "The total spin changes on its way, and that crossing wasn't calculated."]}}, "log10_rate_of_the_fastest_reaction_per_site_per_second": {"r²SCAN+rVV10": [-9.4, -9.5, -9.7], "rev-vdW-DF2": [-10.0, -10.0, -10.1], "optB88-vdW": [-10.1, -10.1, -10.2], "HSE06-D3(BJ)": [-10.3, -10.2, -10.2], "ωB97M-V": [-12.3, -11.7, -11.4], "spread": [2.9, 2.2, 1.7]}, "other_reactions": [{"equation": "Ru(C₅H₅)* + H₂ → RuH(C₅H₅)* + H*, with that H on an atom that held the fragment", "doubts": ["Some of these results are doubtful; see the notes after them."], "r²SCAN+rVV10": {"top_eV": 0.48, "reaction_energy_eV": 0.17}, "notes_on_the_results": {"doubts": ["At 250 °C its product mostly falls back.", "Its reaction energy is that of a lower form of the product, to which no way was calculated."]}}]}}, "comparison": {"about": "These are calculated steps on ideal slabs, and no forecast of whether or where a film grows, even where the methods agree. A rule that we built on such steps called 22 of 50 published cases of selective deposition rightly (44%), where always saying “no selectivity” gets 25. What follows comes from the same states as the rates above. The precursor's uptake is how often an empty site gains it for at least a second. Where the bound molecule stays that long, every collision is assumed to count, less any that a calculated saddle before that state turns back. Otherwise it's the collisions times the chance of its likeliest reaction that leaves its central atom there. It has a range where a product can fall back or carry that atom off, or where the whole molecule, if it ignored its neighbours, would fill most sites but leaves within a second, as the further step that uses that state up takes a second or no time. Where r²SCAN+rVV10 has a by-product leave within that second, its calculated exit is the further step, and gives no range.", "log10_of_the_precursor's_uptake_on_Cu(111)_over_that_on_SiOCH": {"r²SCAN+rVV10": [18.2, 14.0, 11.1], "rev-vdW-DF2": [14.1, 10.6, 8.5], "optB88-vdW": [11.2, 8.3, 6.5], "spread": [7.0, 5.7, 4.6]}, "at_250_C": "By r²SCAN+rVV10, on Cu(111) the precursor is taken up by reacting (RuCp₂ → C₁₀H₉Ru* + H*, by C–H scission), at about 10^-1 s⁻¹. On Cu(111) that holds only if the H that it loses doesn't return, which is unlikely unless it reacts further, as the step is uphill in free energy even with that H gone as H₂. On SiOCH the precursor is taken up by reacting (O–H* + RuCp₂ → O–Ru(C₅H₅)* + CpH), at under 10^-10 s⁻¹. On SiOCH that reaction may have an easier way than the one that is given, so the rate may be too low. Its calculated uptake is at least tenfold faster on Cu(111) by all 3 methods."}, "run_times": {"about": "Measured hours of all the calculations that this pair draws on, most of which other records share. A card is a GPU.", "programs": ["dft", "dft", "PET-MAD-S 1.6.0", "dft-python", "simple-dftd3 1.7"], "r²SCAN+rVV10": {"core_hours": 725.57}, "rev-vdW-DF2": {"core_hours": 34.4}, "optB88-vdW": {"core_hours": 36.43}, "HSE06-D3(BJ)": {"core_hours": 14.34, "card_hours": 0.06}, "ωB97M-V": {"core_hours": 47.86, "card_hours": 0.14}, "searches, and other runs": {"core_hours": 180.6, "card_hours": 0.1}}}